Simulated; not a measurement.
{"formula": "MnP2S6", "space_group": "R3", "property": "magnetic ordering temperature, exchange couplings and magnons", "method": {"name": "r²SCAN+rVV10 fit to collinear orders' energies, with a classical Monte Carlo", "program": "The DFT code and UppASD 6.0.2", "known_error": "On insulators in our tests, it came within a quarter of the measured ordering temperature for 8 of 17, and was mostly too high."}, "notes": ["The couplings are from the energies of collinear orders, with the relaxed crystal held. 12 runs were made, in cells of up to 36 atoms. The k-meshes have 30 to 60 points.", "The Curie–Weiss temperature is much rougher than an ordering temperature, and can have the wrong sign where couplings compete.", "A coupling's neighbours are the number of such pairs that an atom of its first site has, on average.", "With the same couplings, quantum spins S would have mean-field and Curie–Weiss temperatures (S + 1)/S times as large as these classical ones.", "For Cr, Mn, Fe and Ni, r²SCAN's couplings are about 1.2 to 2.2 times too strong (judging by Alaei et al., arXiv:2504.15764). Classical spins order too low, which partly hides that in the temperature.", "The remaining notes are on the crystal's structure and ground state.", "Without a U, the gap in r²SCAN+rVV10 of a compound with moments on an open d shell can be several times too narrow.", "r²SCAN+rVV10 can choose the wrong magnetic order, or give one to a crystal that really has none."], "values": {"curie_temperature_K": 115, "mean_field_temperature_K": 178, "curie_weiss_temperature_K": 178, "model_keeps_the_order": true, "magnon_bandwidth_meV": 45, "spin_wave_stiffness_meV_Å2": 120, "exchange_stiffness_pJ_per_m": 0.77, "mean_spins_with_what_they_induce_μB": {"Mn": 3.0}, "chief_couplings": [{"pair": "Mn–Mn", "distance_Å": 5.84, "neighbours": 6, "J_meV": 7.32}, {"pair": "Mn–Mn", "distance_Å": 7.2, "neighbours": 6, "J_meV": 0.33}]}, "structure": {"cell": {"a": 5.838, "c": 19.086}, "sites": [["Mn", "3a", 0, 0, 0], ["P", "3a", 0, 0, 0.2766], ["P", "3a", 0, 0, 0.3893], ["S", "9b", 0.0111, 0.3157, 0.0817], ["S", "9b", 0.0101, 0.6953, 0.9182]], "relaxed_in": "r²SCAN+rVV10", "starting_structure": "a calculated one from the Alexandria database"}, "ground_state": {"method": "r²SCAN+rVV10", "program": "dft", "energy_above_hull_meV_per_atom": 41, "magnetic_order": "ferromagnetic"}, "notes_on_the_results": {"notes": ["They are fitted to E = −Σ J e·e over pairs of unit vectors, so a positive J favours parallel spins. There are 3 couplings, out to 9.3 Å, which take in those of longer bonds. Of the couplings, 1 is too small to tell from none, and taken as none. The fit misses the energies by 0.13 meV per spin, where those energies span 31 meV per spin.", "All of one atom's couplings add up to: Mn +45.9 meV.", "In the model this order is stable against every small turn, so no spiral, canting or other order lies lower.", "The magnons are from linear spin-wave theory without anisotropy. Their stiffness is the geometric mean of three principal values that run from 27 to 250 meV Å²."]}, "run_times": {"this_property": ["r²SCAN+rVV10 single point, 12 runs (spin-polarised): from 7 s (18 atoms, 50 k-points) to 39 s (36 atoms, 30 k-points) on 16 vCPUs (AMD EPYC), summing to 4.5 min.", "UppASD, classical Heisenberg Monte Carlo temperature scan with the model's ground state and spin waves (1 spin and 6 couplings per cell, supercells of some thousands of spins): 22 s on 16 vCPUs (AMD EPYC).", "Together these used 78 vCPU-minutes."]}}